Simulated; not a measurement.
{"formula": "RbY2CuS4", "space_group": "Cmcm", "property": "orbital make-up of the electronic states", "method": {"name": "r²SCAN, with Löwdin's projections of the states", "program": "our DFT code", "known_error": "In our tests on 61 crystals, our DFT code and VASP agreed within 0.05 eV on a centre and 1 point on a share nine times in ten, but another choice of orbitals often changes a share by 10 to 60% of itself, and typically moves a centre by 0.1 eV, or by 0.3 for an early metal's d and 0.7 for a metal's p."}, "notes": ["Our DFT code projects the states on free atoms' orbitals, made orthogonal by Löwdin's method, and our own script averages over energy, so counts and shares are approximate.", "A shell's centre is the mean energy of the middle 80% of its filled states, over all its element's atoms, and its marks are the means around their 10% and 90% points. Its count includes its share of the bonds, so a formally empty shell has one too.", "Energies are from the valence-band top, and states are counted down to −12 eV, or −17 for Rb 4p, Y 4d and S 3p. A shell may have gaps between its marks, so its centre is a mean and needn't be a level. Weight in a distant band can pull a mark far out, and the centre too.", "The shares of the highest filled and the lowest empty state are means over any states that are degenerate with them. Those within 0.3 eV can differ, since a flatter band nearby can outweigh that state.", "The rest of the states lies in shells that aren't named, such as most elements' outer s, or in no orbital, as between the atoms. Most metals' empty p shells aren't projected on, so their neighbours' counts and shares take in part of that weight.", "The d shell of Y is wide enough to take in part of the neighbours' states, so its weight in the filled states can be too high.", "These states are calculated without spin–orbit coupling, which would split Rb 4p.", "The remaining notes are on the crystal's structure and ground state.", "r²SCAN puts Cu's and Ag's filled d levels too high, so such a compound's gap is typically 0.6 to 1.1 eV too narrow, and can close."], "structure": {"cell": {"a": 3.975, "b": 13.706, "c": 13.747}, "sites": [["Rb", "4c", 0, 0.107, 0.25], ["Y", "8f", 0, 0.3656, 0.0618], ["Cu", "4c", 0, 0.8343, 0.25], ["S", "4a", 0, 0, 0], ["S", "4c", 0, 0.424, 0.25], ["S", "8f", 0, 0.2601, 0.6092]], "relaxed_in": "r²SCAN", "starting_structure": "a calculated one from the Materials Cloud three-dimensional crystals database, as copied in the data set Massive Atomic Diversity"}, "values": {"filled_shells": {"Rb 4p": {"electrons_per_atom": 6.0, "centre_eV": -10.64, "lower_mark_eV": -10.9, "upper_mark_eV": -10.5}, "Y 4d": {"electrons_per_atom": 1.8, "centre_eV": null, "lower_mark_eV": null, "upper_mark_eV": -1.4}, "Cu 3d": {"electrons_per_atom": 9.7, "centre_eV": -1.79, "lower_mark_eV": -3.6, "upper_mark_eV": -0.6}, "S 3p": {"electrons_per_atom": 4.9, "centre_eV": -2.97, "lower_mark_eV": -4.4, "upper_mark_eV": -1.1}}, "shares_within_0.3_eV_of_the_valence_band_top_percent": {"S 3p": 47, "Cu 3d": 46, "Y 4d": 3, "the rest": 4}, "shares_within_0.3_eV_of_the_conduction_band_bottom_percent": {"Y 4d": 78, "S 3p": 11, "Cu 3d": 1, "the rest": 10}, "shares_of_the_highest_filled_state_percent": {"S 3p": 50, "Cu 3d": 46, "Y 4d": 3, "the rest": 2}, "shares_of_the_lowest_empty_state_percent": {"Y 4d": 77, "S 3p": 10, "Cu 3d": 3, "the rest": 11}}, "ground_state": {"method": "r²SCAN", "program": "our DFT code", "energy_above_hull_meV_per_atom": 0, "magnetic_order": "none"}, "notes_on_the_results": {"notes": ["Part of Y 4d lies far down, among the s bands, which pull its lower mark down to −12.3 eV, and can pull its centre too, which comes out at −4.06 eV, so neither is given as a value.", "The highest energy at which Rb 4p holds most of the states is −10.51 eV, and the next band begins 5.25 eV above that."]}, "run_times": {"this_property": ["Our DFT code, r²SCAN single point with density of states (16 atoms, 147 k-points, 900-point k-mesh for the density of states): 36 s on 16 vCPUs (AMD EPYC)."]}}